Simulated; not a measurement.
{"formula": "CaAuScTe3", "space_group": "P2_1/m", "property": "orbital make-up of the electronic states", "method": {"name": "r²SCAN+rVV10, with Löwdin's projections of the states", "program": "our DFT code", "known_error": "In our tests on 61 crystals, our DFT code and VASP agreed within 0.05 eV on a centre and 1 point on a share nine times in ten, but another choice of orbitals often changes a share by 10 to 60% of itself, and typically moves a centre by 0.1 eV, or by 0.3 for an early metal's d and 0.7 for a metal's p."}, "notes": ["Our DFT code projects the states on free atoms' orbitals, made orthogonal by Löwdin's method, and our own script averages over energy, so counts and shares are approximate.", "A shell's centre is the mean energy of the middle 80% of its filled states, over all its element's atoms, and its marks are the means around their 10% and 90% points. Its count includes its share of the bonds, so a formally empty shell has one too.", "Energies are from the valence-band top, and states are counted down to −12 eV, or −17 for Sc 3d, Te 5s and Te 5p. A shell may have gaps between its marks, so its centre is a mean and needn't be a level. Weight in a distant band can pull a mark far out, and the centre too.", "The shares of the highest filled and the lowest empty state are means over any states that are degenerate with them. Those within 0.3 eV can differ, since a flatter band nearby can outweigh that state.", "The rest of the states lies in shells that aren't named, such as most elements' outer s, or in no orbital, as between the atoms. Most metals' empty p shells aren't projected on, so their neighbours' counts and shares take in part of that weight.", "The empty d shell of Ca is projected on for the shares, and not for the counts.", "The d shells of Ca and Sc are wide enough to take in part of the neighbours' states, so their weight in the filled states can be too high.", "These states are calculated without spin–orbit coupling, which would split Au 5d and Te 5p, and could mix or swap the make-up of the band edges.", "The remaining notes are on the crystal's structure and ground state.", "The ground state's two gaps alone don't show whether spin–orbit coupling has inverted the bands.", "Without spin–orbit coupling, a narrow gap in r²SCAN+rVV10 of a compound of Sb, Te, Hg or Tl can be too wide as well as too narrow."], "structure": {"cell": {"a": 8.106, "b": 4.165, "c": 9.969, "beta": 103.43}, "sites": [["Ca", "2e", 0.2106, 0.25, 0.2807], ["Au", "2e", 0.0911, 0.25, 0.588], ["Sc", "2e", 0.6794, 0.25, 0.1732], ["Te", "2e", 0.0784, 0.25, 0.8592], ["Te", "2e", 0.5818, 0.25, 0.8624], ["Te", "2e", 0.7008, 0.25, 0.4691]], "relaxed_in": "r²SCAN+rVV10", "starting_structure": "a calculated one from the Open Quantum Materials Database"}, "values": {"filled_shells": {"Au 5d": {"electrons_per_atom": 9.8, "centre_eV": -4.67, "lower_mark_eV": -5.8, "upper_mark_eV": -2.5}, "Sc 3d": {"electrons_per_atom": 1.7, "centre_eV": -2.73, "lower_mark_eV": null, "upper_mark_eV": -1.4}, "Te 5s": {"electrons_per_atom": 1.8, "centre_eV": -11.51, "lower_mark_eV": -12.2, "upper_mark_eV": -8.9}, "Te 5p": {"electrons_per_atom": 4.8, "centre_eV": -2.95, "lower_mark_eV": -5.3, "upper_mark_eV": -1.2}}, "shares_within_0.3_eV_of_the_valence_band_top_percent": {"Te 5p": 71, "Au 5d": 16, "Sc 3d": 6, "Ca 3d": 5, "the rest": 2}, "shares_within_0.3_eV_of_the_conduction_band_bottom_percent": {"Sc 3d": 44, "Ca 3d": 18, "Te 5p": 16, "Te 5s": 2, "Au 5d": 1, "the rest": 19}, "shares_of_the_highest_filled_state_percent": {"Te 5p": 76, "Au 5d": 15, "Sc 3d": 5, "Ca 3d": 3, "the rest": 1}, "shares_of_the_lowest_empty_state_percent": {"Sc 3d": 47, "Ca 3d": 21, "Te 5p": 12, "Te 5s": 1, "Au 5d": 1, "the rest": 19}}, "ground_state": {"method": "r²SCAN+rVV10", "program": "our DFT code", "energy_above_hull_meV_per_atom": 40, "magnetic_order": "none"}, "notes_on_the_results": {"notes": ["Part of Sc 3d lies far down, among the s bands, which pull its lower mark down to −7.5 eV, so that isn't given as a value."]}, "run_times": {"this_property": ["Our DFT code, r²SCAN+rVV10 single point with density of states, 2 runs (12 atoms, 84 k-points, 546-point k-mesh for the density of states): 39 to 40 s each on 16 vCPUs (AMD EPYC).", "Of these, the runs added for the analysis of the shells (methods run: r²SCAN+rVV10) used 10 vCPU-minutes.", "Of these, the runs added for the analysis of the band edges (methods run: r²SCAN+rVV10) used 11 vCPU-minutes.", "A calculation may also rest on runs that weren't added for it."]}}